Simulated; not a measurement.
{"formula": "Sr2Ni2Ir", "space_group": "C2/c", "property": "Mössbauer parameters", "of": {"nucleus": "193Ir"}, "method": {"name": "r²SCAN", "program": "dft", "known_error": "These runs use's own PAW data, which differ from the ground state's."}, "notes": ["Spin–orbit coupling is left out, which can move the gradients at and beside Ir. In our tests it moved some heavy elements' by next to nothing, and Bi's in Bi₂Se₃ by over half."], "values": {"sites": {"Ir": {"isomer_shift_mm_per_s": 1.82, "quadrupole_splitting_mm_per_s": -1.28, "Vzz_1e21_V_per_m2": -8.09, "asymmetry": 0.41, "Vzz_axis": "at 70° to its shortest bond (to Ni)"}}}, "structure": {"cell": {"a": 9.57, "b": 5.717, "c": 8.149, "beta": 100.42}, "sites": [["Sr", "8f", 0.1552, 0.1038, 0.158], ["Ni", "8f", 0.1037, 0.392, 0.502], ["Ir", "4e", 0, 0.5892, 0.25]], "relaxed_in": "r²SCAN", "starting_structure": "a calculated one from the Alexandria database"}, "ground_state": {"method": "r²SCAN", "program": "dft", "energy_above_hull_meV_per_atom": 68, "magnetic_order": "none"}, "notes_on_the_results": {"notes": ["The parameters are for atoms at rest. Velocities are for the γ ray of 73 keV. The splitting has the sign of eQVzz, for the ground level's tabulated quadrupole moment Q of +751 mb (Stone, IAEA, INDC(NDS)-0833, 2021).", "By Löwdin's projections in the DFT code, Ir's d orbitals hold 8.15 electrons, and dxy + dx²−y² − (dxz + dyz)/2 − dz² is +0.16, with z along the axis of Vzz. These counts move charge from anions to cations, so they compare only between sites with like neighbours, and to about 0.03 electron. A positive imbalance makes Vzz more positive, but uneven p orbitals, which aren't counted, often outweigh it.", "The isomer shift is against Ir metal, from the density at the nucleus by a straight line that is fitted to the measured shifts of 7 sites. So few sites make the known error itself unsure, and five of them are complex ions, which we calculated in salts of our own choice.", "The remaining notes are on the crystal's structure and ground state.", "Another structure of this formula, one from Alexandria in space group Immm, lies 22 meV per atom below the crystal."]}, "run_times": {"this_property": ["r²SCAN single point with electric field gradients (10 atoms, 1,890 k-points): 1.9 min on 16 vCPUs (Intel Xeon).", "r²SCAN single point with electric field gradients on a coarser k-mesh as a check (10 atoms, 864 k-points): 5.5 min on 4 vCPUs (Intel Xeon).", "r²SCAN single point (10 atoms, 405 k-points): 11 s on 16 vCPUs (AMD EPYC).", "Together these used 56 vCPU-minutes."]}}